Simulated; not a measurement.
{"formula": "Pr3WO6Cl3", "space_group": "P6_3/m", "property": "orbital make-up of the electronic states", "method": {"name": "r²SCAN, with Löwdin's projections of the states", "program": "our DFT code", "known_error": "In our tests on 61 crystals, our DFT code and VASP agreed within 0.05 eV on a centre and 1 point on a share nine times in ten, but another choice of orbitals often changes a share by 10 to 60% of itself, and typically moves a centre by 0.1 eV, or by 0.3 for an early metal's d and 0.7 for a metal's p."}, "notes": ["Our DFT code projects the states on free atoms' orbitals, made orthogonal by Löwdin's method, and our own script averages over energy, so counts and shares are approximate.", "A shell's centre is the mean energy of the middle 80% of its filled states, over all its element's atoms, and its marks are the means around their 10% and 90% points. Its count includes its share of the bonds, so a formally empty shell has one too.", "What a shell has below the lowest energy that is counted, as in the 2s bands of N, O and F, is left out, so its count can be short.", "Energies are from the valence-band top, and states are counted down to −12 eV. A shell may have gaps between its marks, so its centre is a mean and needn't be a level. Weight in a distant band can pull a mark far out, and the centre too.", "The shares of the highest filled and the lowest empty state are means over any states that are degenerate with them. Those within 0.3 eV can differ, since a flatter band nearby can outweigh that state.", "The rest of the states lies in shells that aren't named, such as most elements' outer s, or in no orbital, as between the atoms. Most metals' empty p shells aren't projected on, so their neighbours' counts and shares take in part of that weight.", "The d shell of Pr is wide enough to take in part of the neighbours' states, so its weight in the filled states can be too high.", "These states are calculated without spin–orbit coupling, which would split W 5d.", "The remaining notes are on the crystal's structure and ground state.", "Pr is calculated as trivalent, with its 4f electrons held in the core, so their moment and levels are left out. Its PAW file is pslibrary's, regenerated with an added f projector that was set by agreement with VASP.", "Pr's filled 4f level can really lie above the anions' bands, and narrow the gap greatly.", "The gap in r²SCAN is usually too narrow, unless a real 4f level lies inside it.", "The ground state's values with spin–orbit coupling are our DFT code's without it, plus the changes that VASP finds in r²SCAN, since our DFT code can't add it with our PAW files that hold 4f electrons in the core."], "structure": {"cell": {"a": 9.366, "c": 5.401}, "sites": [["Pr", "6h", 0.4045, 0.0905, 0.25], ["W", "2c", "1/3", "2/3", 0.25], ["O", "12i", 0.1624, 0.5255, 0.0211], ["Cl", "6h", 0.0478, 0.8073, 0.25]], "relaxed_in": "r²SCAN", "starting_structure": "a calculated one from the Materials Project"}, "values": {"filled_shells": {"Pr 5d": {"electrons_per_atom": 1.2, "centre_eV": -2.58, "lower_mark_eV": -4.5, "upper_mark_eV": -0.9}, "W 5d": {"electrons_per_atom": 3.0, "centre_eV": -4.27, "lower_mark_eV": -4.7, "upper_mark_eV": -2.6}, "O 2p": {"electrons_per_atom": 4.8, "centre_eV": -2.12, "lower_mark_eV": -4.4, "upper_mark_eV": -0.4}, "Cl 3p": {"electrons_per_atom": 5.4, "centre_eV": -1.73, "lower_mark_eV": -3.3, "upper_mark_eV": -0.6}}, "shares_within_0.3_eV_of_the_valence_band_top_percent": {"O 2p": 86, "Cl 3p": 9, "Pr 5d": 3, "the rest": 2}, "shares_within_0.3_eV_of_the_conduction_band_bottom_percent": {"W 5d": 64, "O 2p": 19, "Pr 5d": 11, "Cl 3p": 1, "the rest": 6}, "shares_of_the_highest_filled_state_percent": {"O 2p": 95, "Cl 3p": 3, "Pr 5d": 1, "the rest": 1}, "shares_of_the_lowest_empty_state_percent": {"W 5d": 65, "O 2p": 16, "Pr 5d": 7, "Cl 3p": 1, "the rest": 11}}, "ground_state": {"method": "r²SCAN", "program": "our DFT code", "energy_above_hull_meV_per_atom": 0, "magnetic_order_without_4f_moments": "none"}, "run_times": {"this_property": ["Our DFT code, r²SCAN single point with density of states (26 atoms, 45 k-points, 490-point k-mesh for the density of states): 35 s on 16 vCPUs (AMD EPYC)."]}}